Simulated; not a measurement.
{"property": "core-level binding energies and their shifts (XPS)", "surface": "α-cristobalite SiO₂(101) with 4.9 single silanols per nm²", "species": "What this step leaves on the surface.", "step": "Ligand's removal by a hydrogen atom, on α-cristobalite SiO₂(101) with 4.9 single silanols per nm²: first VOCl₃ binds at O–H and loses Cl as HCl; and in this step an H atom takes the grafted group's Cl, as HCl", "equation": "O–VOCl₂* + H → O–VOCl* + HCl", "notation": "A star marks what is bound to the surface. The atoms before a grafted atom count the surface's hydrogens that its ligands have taken, and it may be bonded to more.", "molecules": ["VOCl₃, trichlorooxovanadium", "H, hydrogen atom", "HCl, hydrogen chloride"], "structure_from": "r²SCAN+rVV10 in our DFT code relaxed it, after a search with a learned potential. In that functional the step's energy is -1.41 eV, where a negative one is downhill. That doesn't show that the step occurs, and the product may have lower forms.", "series": ["Core levels after a step on α-cristobalite SiO₂(101) with 4.9 single silanols per nm²: first MOCl₃ binds at O–H and loses Cl as HCl; and in this step an H atom takes the grafted group's Cl, as HCl, changing the central atom M", "Core levels after a step on α-cristobalite SiO₂(101) with 4.9 single silanols per nm²: first VOL₃ binds at O–H and loses L as HL; and in this step an H atom takes the grafted group's L, as HL, changing the ligand L"], "slab": "The slab was cut from the bulk crystal, with two sheets of tetrahedra. Its lowest layers are held at the bulk's places, and their cut bonds are capped with H. Its top was annealed with the learned potential PET-MAD-S 1.6, and r²SCAN+rVV10 then chose among several forms. Here its cell has 65 O, 32 Si, 15 H, V and Cl in all, on 1.63 nm², which makes 0.61 of the added species per nm².", "definition": "A binding energy is the energy that takes one electron out of that atom's core shell, with the other electrons relaxed and the nuclei held, as in the main line of an X-ray photoelectron spectrum (XPS). It counts from the clean face's vacuum level, with the substrate's own lines held where they are on the clean face, as spectra are aligned in practice. A measured spectrum counts from the sample's Fermi level, and so lies several eV lower, so it's the distances between the lines here, the substrate's included, that compare with one. A shift is this line less the other, so that a positive one is a higher binding energy. Its initial-state part is the change in the depth of the shell's Kohn–Sham level without a hole, and its final-state part is the rest, which is negative where the hole is better screened. Satellites, multiplets and vibrations are left out.", "method": "Plane-wave PAW DFT in VASP 6.6.1, in r²SCAN, HSE06 and PBEsol, all on that one structure, with a cutoff of 450 eV, real-space projectors, Gaussian smearing of 0.05 eV, the Γ point, and the Coulomb kernel cut off across the vacuum. The PAW files are O, Si_GW, H, V_sv and Cl_GW. Each energy is the difference of two self-consistent total energies, with and without the hole (ΔSCF). The hole is spherical and has no spin, and the rest of the core is frozen. The runs are spin-polarised, with the total moment held at 1 μB. The electron leaves the slab. Our own classical correction turns the thin slab, with a hole in every cell, into a thick solid with one hole. It treats the hole as a charge in a layered dielectric (after Komsa and Pasquarello, Phys. Rev. Lett. 110, 095505, 2013), whose permittivity is the slab's own answer to a field in r²SCAN. With a hole the bands' fillings are held, with few or no empty bands, so VASP's warnings of too few bands and of their order are expected. The energy is minimised until a step gains under 3 meV, or for at most 21 steps (twice, if those still gain over 30), in PBEsol from the ground state's orbitals, and then in each other functional from the last one's. That aims at the state which grows out of the ground state, though where the hole pulls an empty level down, electrons can drift into it. Charges are Bader's, from critic2, and count the hole's own. They're only a rough guide to a shift, since a hole makes its atom's basin swell, and the border between two atoms of one element moves easily. So a species' gain of Bader electrons overstates what the hole draws from the slab, most of all where its atom is bonded to the surface. A bond here is a distance within about 0.4 Å of the sum of two covalent radii.", "scale": "The calculation gives only differences, so each functional is made to match one measured line of each element, which no shift depends on: V 2p3/2 at 512.1 eV from the Fermi level in vanadium (as given by the X-Ray Data Booklet), with HSE06 made to match r²SCAN on VOCl3 gas instead; Cl 2p3/2 at 207.39 eV in HCl gas (as given by Beach, 1985); O 1s at 539.9 eV in H2O gas (as given by Ozaki et al., 2016); Si 2p3/2 at 107.1 eV in SiH4 gas (our estimate from the 107.3 eV that Ozaki et al., 2016 give for Si 2p, which we take for the doublet's centre). ", "known_errors": "Our lab check was on OH, water and small molecules on oxides, half of them on TiO₂. r²SCAN missed 14 measured shifts between two lines of one element in one sample by 0.30 eV on average, or 11% of their mean size (HSE06 by 0.31 eV and PBEsol by 0.29 eV), and by 1.1 at most, and had the right sign in 14 of the 14 of 0.2 eV or more. It missed 4 distances between lines of unlike elements by 0.34 eV on average, or 0.16% (HSE06 by 0.26 eV and PBEsol by 0.53 eV), and by 0.5 at most. That met our own marks. It had no case like this one, with such a species on this sort of substrate, so these values' errors may be larger. A transition metal's own line in a compound is less sure: r²SCAN missed 6 measured shifts of Ti, Cr, Fe and Co between gases by 0.45 eV on average, or 18% (HSE06 by 0.30 eV). The scale of V is set in a metallic crystal, and carries over to other materials less well. On such scales r²SCAN's binding energies of gases were off from measurements by -0.1 to +0.1 eV for Sn, -1.2 to -0.3 eV for Ti, -1.1 to -0.3 eV for Cr, +0.3 to +0.4 eV for Fe and +0.2 to +0.9 eV for Co (at most 0.3%), and no other element was tested. A distance between such a line and another element's has that error too, and shifts between like compounds should be surer. On the molecules by which we chose the PAW files, r²SCAN's shifts differed on average from those of all-electron PySCF, whose whole core relaxes, by 0.21 eV for V (5%; 2 molecules; 0.01 eV in the final-state part alone), 0.09 eV for Cl (3%; 7 molecules; 0.03 eV in the final-state part alone), 0.03 eV for O (2%; 8 molecules; 0.05 eV in the final-state part alone) and 0.18 eV for Si (7%; 6 molecules; 0.11 eV in the final-state part alone). In tests on a few insulators and semiconductors, a line moved by 0.03 eV on average and 0.16 at most with the holes twice as far apart, at the same coverage (21 holes, in PBEsol); by 0.03 eV on average and 0.10 at most with a thicker slab (9 holes, in PBEsol); by 0.01 eV on average and 0.08 at most with a finer k-mesh (15 holes, in PBEsol); by 0.03 eV on average and 0.13 at most with a cutoff of 600 eV and exact projectors (9 holes, in r²SCAN). Between our thin slabs of one compound, the distance of the substrate's own lines from each other varies by up to about 0.4 eV (0.7 in SrTiO₃). No shift of a surface species from a free molecule was checked against measurements, and such a one also has the error of the face's vacuum level. The lines are for this coverage, and include the field of the species in the other cells. In three PBEsol tests outside metals, a quarter of the coverage moved a line by 0.14 to 0.37 eV, or 14 to 27% of the species' change to the vacuum level. A line also depends on its structure: bonds 0.02 Å shorter moved one molecule's Hf 4f by 0.22 eV.", "substrate": {"about": "Its own lines are of a hole on one atom near the clean slab's middle, which is only 4 Å under its outermost atoms, moved by their initial-state shifts to the mean of that element's atoms there.", "binding_energy_eV": {"Si 2p3/2": {"r²SCAN": 108.64, "HSE06": 108.69, "PBEsol": 108.4}, "O 1s": {"r²SCAN": 537.97, "HSE06": 537.95, "PBEsol": 537.94}}, "electronic_permittivity_in_the_slab's_middle_in_r²SCAN": 2.2, "change_of_the_vacuum_level_from_the_clean_face's_in_r²SCAN_eV": 0.4}, "lines": [{"line": "V 2p3/2", "atom": "V1", "which_is": "V in ClOV, bonded to O and Cl, and to 2 O of the surface", "atoms_like_it_with_itself": 1, "bond_lengths_ang": {"O": [1.59], "Cl": [2.22], "surface O": [1.81, 2.06]}, "height_over_the_clean_face's_outermost_heavy_atom_ang": 0.9, "rerun": "So r²SCAN and HSE06 were run again from r²SCAN's own ground state, which stops sooner, with less of that transfer, and those are the values here. Where a transfer is real, the first value may be the better one. PBEsol's correction for the images takes the new dipole too. At first r²SCAN gave 522.17 eV.", "doubt": "Its energy was slow to settle, probably as electrons drifted into a level that the hole pulls down. So every functional's value may include some or all of that transfer, and a measured line may be split, or lie higher. The atom has a moment, so its measured line is split by the hole's spin, and this is only about the mean of those parts.", "binding_energy_eV": {"r²SCAN": 522.27, "HSE06": 522.2, "PBEsol": 521.8}, "shifts": [{"from": "free VOCl3's V bonded to O and 3 Cl", "eV": {"r²SCAN": -2.16, "HSE06": -2.23, "PBEsol": -2.12}, "initial-state_part_in_r²SCAN_eV": -1.88, "final-state_part_in_r²SCAN_eV": -0.28}], "in_r²SCAN": {"bader_charge_without_and_with_the_hole_e": [1.98, 1.8], "species'_gain_of_bader_electrons_with_the_hole": 0.51, "moment_without_and_with_the_hole_muB": [0.98, 1.17], "correction_for_the_hole's_images_already_included_eV": 2.14}}, {"line": "Cl 2p3/2", "atom": "Cl2", "which_is": "Cl in ClOV, bonded to V", "atoms_like_it_with_itself": 1, "bond_lengths_ang": {"V": [2.22]}, "height_over_the_clean_face's_outermost_heavy_atom_ang": 2.4, "binding_energy_eV": {"r²SCAN": 204.45, "HSE06": 204.5, "PBEsol": 204.49}, "shifts": [{"from": "free VOCl3's Cl bonded to V", "eV": {"r²SCAN": -1.78, "HSE06": -1.76, "PBEsol": -1.75}, "initial-state_part_in_r²SCAN_eV": -1.4, "final-state_part_in_r²SCAN_eV": -0.38}], "in_r²SCAN": {"bader_charge_without_and_with_the_hole_e": [-0.6, 0.1], "species'_gain_of_bader_electrons_with_the_hole": 0.21, "correction_for_the_hole's_images_already_included_eV": 2.25}}, {"line": "O 1s", "atom": "O3", "which_is": "O in ClOV, bonded to V", "atoms_like_it_with_itself": 1, "bond_lengths_ang": {"V": [1.59]}, "hydrogen_bonds": ["accepted from O, 1.72 Å from the H"], "height_over_the_clean_face's_outermost_heavy_atom_ang": 1.3, "binding_energy_eV": {"r²SCAN": 536.78, "HSE06": 536.82, "PBEsol": 536.88}, "shifts": [{"from": "the substrate's own line", "eV": {"r²SCAN": -1.19, "HSE06": -1.13, "PBEsol": -1.06}, "initial-state_part_in_r²SCAN_eV": 0.03, "final-state_part_in_r²SCAN_eV": -1.22}, {"from": "free VOCl3's O bonded to V", "eV": {"r²SCAN": -1.68, "HSE06": -1.77, "PBEsol": -1.63}, "initial-state_part_in_r²SCAN_eV": -1.2, "final-state_part_in_r²SCAN_eV": -0.48}], "in_r²SCAN": {"bader_charge_without_and_with_the_hole_e": [-0.85, -0.53], "species'_gain_of_bader_electrons_with_the_hole": 0.34, "correction_for_the_hole's_images_already_included_eV": 2.15}}, {"line": "O 1s", "atom": "O4", "which_is": "surface O bonded to H and Si, and to V of the species", "atoms_like_it_with_itself": 1, "bond_lengths_ang": {"H": [0.97], "Si": [1.69], "species V": [2.06]}, "height_over_the_clean_face's_outermost_heavy_atom_ang": -0.2, "binding_energy_eV": {"r²SCAN": 539.94, "HSE06": 539.99, "PBEsol": 539.82}, "shifts": [{"from": "the substrate's own line", "eV": {"r²SCAN": 1.96, "HSE06": 2.04, "PBEsol": 1.88}, "initial-state_part_in_r²SCAN_eV": 1.83, "final-state_part_in_r²SCAN_eV": 0.13}], "in_r²SCAN": {"bader_charge_without_and_with_the_hole_e": [-1.44, -0.89], "correction_for_the_hole's_images_already_included_eV": 2.07}}, {"line": "O 1s", "atom": "O5", "which_is": "surface O bonded to Si, and to V of the species", "atoms_like_it_with_itself": 1, "bond_lengths_ang": {"Si": [1.62], "species V": [1.81]}, "height_over_the_clean_face's_outermost_heavy_atom_ang": 0.0, "binding_energy_eV": {"r²SCAN": 536.95, "HSE06": 536.94, "PBEsol": 537.02}, "shifts": [{"from": "the substrate's own line", "eV": {"r²SCAN": -1.02, "HSE06": -1.01, "PBEsol": -0.92}, "initial-state_part_in_r²SCAN_eV": -0.26, "final-state_part_in_r²SCAN_eV": -0.76}], "in_r²SCAN": {"bader_charge_without_and_with_the_hole_e": [-1.38, -0.81], "correction_for_the_hole's_images_already_included_eV": 2.08}}], "agreement_of_the_functionals": {"shifts_whose_sign_they_agree_on": 6, "shifts_whose_sign_they_disagree_on": 0, "their_mean_span": "0.11 eV, or 7% of the shifts' mean size"}, "clean_face's_top_atoms'_binding_energies_in_r²SCAN_eV": ["O bonded to H and Si, 0.3 Å deep: 538.52", "O bonded to 2 Si, 1.3 Å deep: 538.13", "O bonded to 2 Si, 1.9 Å deep: 538.04", "O bonded to 2 Si, 2.9 Å deep: 537.98"], "structure": {"about": "In Å, with z along the outward normal. The atoms with lines are numbered, and the rest of the species and the slab's nearest atoms follow.", "cell_ang": [[12.857, 0.0, 0.0], [-2.052, 12.692, 0.0], [0.0, 0.0, 21.0]], "atoms": ["V1 0.00 0.00 0.00", "Cl2 -0.42 -1.55 1.53", "O3 -0.54 1.45 0.37", "O4 -1.58 -0.77 -1.07", "O5 1.57 -0.11 -0.90", "H -1.94 -1.40 -0.42", "Si 1.99 0.59 -2.30", "Si -1.84 -1.20 -2.68", "H -1.59 2.63 -0.32", "O 0.74 1.53 -2.73", "O -1.01 -2.55 -2.89", "O -1.27 0.02 -3.54", "O 2.20 -0.54 -3.44", "O -2.22 3.16 -0.84", "O -3.39 -1.52 -2.93", "O 3.30 1.53 -2.18", "H 2.72 -3.48 -0.78"]}, "run_times": ["the ground state of a slab in VASP, in PBEsol and then r²SCAN and then HSE06, with its answer to a field (114 atoms): 2,975 s on 16 vCPUs (AMD EPYC).", "a core hole of a slab in VASP, in PBEsol and then r²SCAN and then HSE06, 5 runs (114 atoms): 1,274 to 3,438 s each on 16 vCPUs (AMD EPYC, Intel Xeon).", "a core hole of a slab in VASP, in r²SCAN and then HSE06 (114 atoms): 3,365 s on 16 vCPUs (AMD EPYC)."]}